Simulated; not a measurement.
{"formula": "Zr2Pt2InSb", "space_group": "I-42d", "property": "band gap under pressure", "method": {"name": "r²SCAN, from cells of slightly less and more volume with the shape and atoms relaxed, at 0 K", "program": "dft", "known_error": "In our tests of r²SCAN on nine mostly stiff crystals without moments, the gap's dE/d ln V was on average 1.0 eV from the measured one and its dE/dP 7 meV per GPa, though a soft crystal's error per GPa can be many times that."}, "notes": ["The slopes leave out spin–orbit coupling, which can change them.", "The remaining notes are on the crystal's structure and ground state.", "In an intermetallic compound, boride, carbide or silicide of a transition metal, the gap in r²SCAN can be too wide as well as too narrow.", "With spin–orbit coupling a gap in r²SCAN is usually too narrow, so it needn't be nearer the real one than the gap without."], "structure": {"cell": {"a": 6.374, "c": 12.792}, "sites": [["Zr", "8c", 0, 0, 0.2454], ["Pt", "8d", 0.2548, 0.25, 0.125], ["In", "4a", 0, 0, 0], ["Sb", "4b", 0, 0, 0.5]], "relaxed_in": "r²SCAN", "starting_structure": "a calculated one from the Open Quantum Materials Database"}, "values": {"gap_slope_with_pressure_meV_per_GPa": 9.7, "gap_slope_with_log_volume_eV": -1.38, "least_direct_gap_slope_with_log_volume_eV": -1.38, "hydrostatic_bulk_modulus_GPa": 142}, "ground_state": {"method": "r²SCAN", "program": "dft", "energy_above_hull_meV_per_atom": 0, "band_gap_eV": 1.09, "band_gap_with_spin_orbit_eV": 0.97, "magnetic_order": "none"}, "notes_on_the_results": {"notes": ["With 2% less and more volume (steps of 0.02 in ln V), and the shape and atoms relaxed, the pressure changes by +2.97 and −2.71 GPa, which is a bulk modulus of 142 GPa. Each 1% of volume changes a by 0.33% and c by 0.34%.", "The r²SCAN gap changes by +27 meV when squeezed and by −28 meV when stretched, so dE/d ln V is −1.38 eV and dE/dP is 9.7 meV per GPa.", "The gap stays direct, so the least direct gap has nearly the same slope."]}, "run_times": {"this_property": ["r²SCAN relaxation in a fixed cell, 5 runs (12 atoms, 147 k-points): from 8 s (1 step) to 19 s (3 steps) on 16 vCPUs (AMD EPYC), summing to 73 s.", "r²SCAN single point with band energies, 3 runs (12 atoms, bands at 31 k-points): from 22 s (32 k-points) to 24 s (36 k-points) on 4 vCPUs (AMD EPYC), summing to 68 s.", "Together these used 24 vCPU-minutes."]}}